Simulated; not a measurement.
{"title": "A matched pair for the selective deposition of Mo: Mo(CO)₆, with pyridine as the inhibitor, on Mo(110) and on Si₃N₄", "precursor": "Mo(CO)₆ [hexacarbonylmolybdenum]", "inhibitor": "pyridine", "co-reactant": "H₂ [hydrogen]", "series": ["Selective deposition: each precursor, after pyridine, on two surfaces. The first is bare Mo(110), and the second is amorphous Si₃N₄ with 4.3 NH₂ and 4.3 NH per nm²", "Selective deposition: Mo(CO)₆ [hexacarbonylmolybdenum], after each inhibitor, on two surfaces. The first is bare Mo(110), and the second is amorphous Si₃N₄ with 4.3 NH₂ and 4.3 NH per nm²"], "method": "Plane-wave PAW DFT, on periodic slabs. Learned potentials quenched any glass and proposed the poses and paths, and r²SCAN+rVV10 refined the lowest, so it gives the structures, bond lengths and charges. The other functionals' energies are single points on those structures, with hybrids only where the slab has a gap. A lower pose or path may exist, and only a few sorts of first reaction were searched. On a layer those were up to three sorts at what is left of the surface, and one attack on the inhibitor.", "known_errors": "Such calculations failed our test of whether they predict a measured selectivity. A kinetic rule, which we fixed beforehand, turned their energies into a call of growth on one surface, on the other, or with no selectivity. It was right for 22 of 50 published cases (44%), where always saying “no selectivity” is right for 25. Of the 25 selective cases it got 6 and had 3 backwards, and it called 9 of the other 25 selective. Where all the functionals agreed it was right for 19 of 38. On 24 further cases it got 11, as does that same guess. This tests the slabs, the energies and that rule together, and says nothing of any one energy's accuracy. The simpler comparisons of rates that are given here weren't tested themselves, and neither they nor the methods' agreement should be read as a forecast of whether or where a film grows. Each surface is one small, ideal patch, which is taken to stay as it is. A rate is that of the most reactive site that was found, however scarce, so a face with few such sites can seem as reactive as one with many. Steps, grain boundaries, dirt, later reactions, the precursor's decomposition in the gas and the growth of nuclei are left out, so a ratio of first steps' rates isn't a film's selectivity. This method's transition states missed our check against measurements: r²SCAN+rVV10 put 18 of 19, mostly of small molecules on silicon and metals, lower against the gas than experiments do, and was off by 0.38 eV on average (76% of their mean size, or 3.7 decades in a rate at 250 °C), and rev-vdW-DF2 by 0.30 eV (59%). A second check judged r²SCAN+rVV10's mean errors by pass marks that we fixed beforehand. Its measurements are mostly of small molecules, and its desorptions mostly of weakly bound ones, near 200 K. The 55 free-energy barriers to desorption from metals were 22% off, mostly too high, which passes, but is no better than guessing one value for all (rev-vdW-DF2 was 30% off, mostly too low, and misses). Without Au and Ag r²SCAN+rVV10's error is 32%, which would miss. The 31 on bare oxides and graphite were 18% off, which passes (rev-vdW-DF2 was 29% off, and misses). The 20 prefactors of desorption were 1.5 decades off, mostly too high, which only just passes, but is no better than guessing one value for all. The 16 free-energy barriers to a first reaction on metals were 26% off, mostly too low, which misses (rev-vdW-DF2 was 26% off, mostly too low, and misses). The 14 free-energy barriers to a layer's decomposition on metals were 51% off, mostly too high, which misses, and is no better than guessing one value for all (rev-vdW-DF2 was 50% off, and misses). The worst was four times too high, in a perfect layer that left its fragments no free site, and 3 more layers gave no value. The 10 chances that a precursor reacts at a collision were 4.2 decades off, too high in 8, which misses, and is no better than guessing one value for all (rev-vdW-DF2 was 4.0 decades off, too high in 8, and misses). About half of those references are our estimates from the dose that saturates a face, whereas the calculation is for its best site. The 12 chances that H₂ or CH₄ reacts at a collision with a metal were 1.6 decades off, too high in 12, which passes (rev-vdW-DF2 was 1.0 decades off, too high in 10, and passes). The 43 full layers' densities were 27% off, which misses. On metals the outcome was right for 42 of 43 molecules that react on heating, and 18 of 27 that leave whole, which misses. Another 5 of its slowest cases hadn't ended. No rate was checked for a precursor of Mo, Ru or Hf, on a native oxide, or for any precursor on a layer. The Si₃N₄ slab isn't in its lowest form. The values here count from the slab as it was prepared, unless they say otherwise.", "definitions": "Energies are electronic ones, in eV, with no zero-point term. A binding energy, a top and a reaction energy count from the surface and the molecule apart, and are negative where they lie lower. A reaction's top is its highest saddle, or what stands in for one, and its products may lie higher still. Its barrier is that top above the whole molecule's bound state, as it's given. No barrier was searched between that state and the gas or a path's start, so the desorption barrier is taken as the binding's size. A reaction's values are those of the site where its path was followed, and its product may lie lower at another. A table of the fastest reaction's rates takes each method's own fastest at each temperature. But on a layer each reaction's way in from the gas was followed too, and gives the top where it's the harder step. A layer's loss counts from the intact layer, with any co-reactant apart. It's that of one of the better-held molecules, so a weaker one may go sooner, and the last ones later. A method that has no value for it is given r²SCAN+rVV10's in the fates. Those and the uptakes are a freshly dosed layer's, before any co-reactant. A star marks what is bound to the surface, and ·H a molecule or ligand that has taken up a hydrogen.", "rates": {"about": "Rates are by transition-state theory, from each named method's energies on r²SCAN+rVV10's structures, with a value for each temperature. The spread is the range of the methods' logarithms. rev-vdW-DF2 and optB88-vdW are close kin, so their agreement shows little. Gases are ideal, with their translation, rigid rotation, symmetry number and spin. Calculated vibrations are r²SCAN+rVV10's harmonic ones, of the whole molecule and of the surface's light atoms that it engages. A small imaginary one counts as real, and any under 50 cm⁻¹ is raised to that. Estimated vibrations come from a rule of ours, which turns a gas's rigid motions into soft vibrations and is fitted to calculated ones, so their prefactors are only typical ones. On 919 calculated states, most of them outside that fit, it misses the free energy's thermal part by 12% on average (about 13-fold in a rate at 280 °C), and by far more with bulky ligands, so it's shifted to match a like calculated state where there is one. For a bulky precursor that is bonded or reacting on an insulator's layer, that shift instead comes from fits of ours to how tightly its structure is held, made on about 4,000 calculated states. With each face left out in turn, they miss those states' thermal part by 5% on average (about threefold in a rate at 250 °C). They're less sure in the most crowded states, and at a top that is no saddle. On a conductor's layer the same fits are used, and are less sure, since they were made on insulators. They're corrected there by half of their mean miss on the clean face, for that precursor or else for others. Every site is taken to cover 0.2 nm², to match the calculated one, to ignore its neighbours and to trap each molecule that strikes it while it's empty. Desorption follows from that by detailed balance. “At once” marks a constant over kT/h, about 10¹³ s⁻¹, where this theory fails and no spread is given. A reaction's rate is how fast an unreacted site is converted for good, if that were its only reaction. A product can fall back until its by-product leaves, or until a further step uses it up, which is assumed to take a second. Only the time that a site spends unreacted is counted, unless a reaction's note says otherwise, so a rate can exceed that step's. A layer's group that leaves as a molecule counts as lost only once it's in the gas. An H atom that splits off an arriving molecule on a metal is assumed not to return. The rate includes the wait for a molecule, so it can't exceed the collisions, and methods that all reach that limit may still differ on the barrier. Tunnelling, other conformers and a weakly bound molecule's free gliding are left out, so the spread isn't the whole error. These are single steps on an ideal face, and not rates of growth.", "celsius": [150, 250, 350], "pressures_Pa": {"precursor": 10, "inhibitor": 100, "co-reactant": 100}}, "surfaces": {"Mo(110)": {"is": "bare Mo(110)", "work_function_eV": {"r²SCAN+rVV10": 4.74}}, "Si₃N₄": {"is": "amorphous Si₃N₄ with 4.3 NH₂ and 4.3 NH per nm²", "note": "This is one patch of 1.2 nm² of one glass, whose sites differ from each other and from other patches'. Its top has tetrahedra that share an edge, which may be unusually reactive.", "slab's_band_edges_from_the_vacuum_eV": {"r²SCAN+rVV10": {"highest_filled": -4.53, "lowest_empty": -0.76}, "HSE06-D3(BJ)": {"highest_filled": -5.15, "lowest_empty": -0.75}}}}, "precursor_on_the_clean_surfaces": {"Mo(110)": {"cell": "1.12 nm², 64 atoms before the gas, 3×3 k-points and 540 eV", "doubts": ["Some of these results are doubtful; see the notes after them."], "whole_molecule": {"held_by": "9 bonds between its C and the face's Mo, 4 bonds between its Mo and the face's Mo and 5 bonds between its O and the face's Mo", "shortest_distances_Å": {"its C to the face's Mo": 2.02, "its Mo to the face's Mo": 2.69, "its O to the face's Mo": 2.12}, "its_most_stretched_bond": "Mo–C, by 22%", "bader_charge_of_the_bound_molecule_e": -3.18, "binding_energy_eV": {"r²SCAN+rVV10": -5.35, "rev-vdW-DF2": -4.77, "optB88-vdW": -4.51, "spread": "0.84 eV (16%)"}, "vibrations": "calculated", "desorption": {"log10_prefactor_per_second_at_250_C": 20.0, "log10_rate_constant_per_second": {"r²SCAN+rVV10": [-44.3, -32.0, -23.7], "rev-vdW-DF2": [-37.4, -26.4, -19.0], "optB88-vdW": [-34.3, -23.9, -16.9], "spread": [10.0, 8.1, 6.8]}}}, "fastest_reaction_by_r²SCAN+rVV10_at_250_C": {"equation": "Mo(CO)₆ → Mo(CO)₅* + CO*", "doubts": ["Some of these results are doubtful; see the notes after them."], "sort": "scission of its Mo–CO bond", "lengths_at_its_top_Å": {"Mo–C, parting": 2.7}, "bader_charge_of_the_gas's_atoms_at_its_end_e": -3.06, "reaction_energy_eV": {"r²SCAN+rVV10": -5.92, "rev-vdW-DF2": -5.3, "optB88-vdW": -5.03, "spread": "0.89 eV (15%)"}, "vibrations": "calculated", "log10_prefactor_per_second_at_250_C": 12.5, "notes_on_the_results": {"doubts": ["One of its bonds parts where no saddle was located, so its saddle is that of another stage.", "Its reaction energy is that of a lower form of the product, to which no way was calculated."]}}, "notes_on_the_results": {"doubts": ["The bound molecule has a bond far longer than in the gas (Mo–C, by 22%), so it's only loosely called whole."]}}, "Si₃N₄": {"whole_molecule": {"held_by": "1 hydrogen bond between its O and the face's H", "shortest_distances_Å": {"its O to the face's H": 2.25}, "bader_charge_of_the_bound_molecule_e": -0.04, "binding_energy_eV": {"r²SCAN+rVV10": -0.55, "rev-vdW-DF2": -0.41, "optB88-vdW": -0.62, "HSE06-D3(BJ)": -0.67, "ωB97M-V": -0.6, "spread": "0.26 eV (47%)"}, "vibrations": "calculated", "desorption": {"log10_prefactor_per_second_at_250_C": 16.8, "log10_rate_constant_per_second": {"r²SCAN+rVV10": [11.6, 12.6, "at once"], "rev-vdW-DF2": ["at once", "at once", "at once"], "optB88-vdW": [10.7, 11.9, 12.7], "HSE06-D3(BJ)": [10.1, 11.4, 12.3], "ωB97M-V": [10.9, 12.1, 12.8]}}}, "fastest_reaction_by_r²SCAN+rVV10_at_250_C": {"equation": "Mo(CO)₆ → Mo(CO)₅* + CO", "sort": "loss of its CO to the gas", "lengths_at_its_top_Å": {"Mo–C, parting": 2.66, "Mo–N, forming": 2.89}, "reaction_energy_with_the_by_product_in_the_gas_eV": {"r²SCAN+rVV10": -0.04, "rev-vdW-DF2": 0.04, "optB88-vdW": -0.15, "HSE06-D3(BJ)": -0.2, "ωB97M-V": -0.19, "spread": "0.24 eV"}, "desorption_barrier_of_the_by_product_eV": {"r²SCAN+rVV10": 0.32, "rev-vdW-DF2": 0.29, "optB88-vdW": 0.37, "HSE06-D3(BJ)": 0.35, "ωB97M-V": 0.32, "spread": "0.08 eV (25%)"}, "vibrations": "calculated", "log10_prefactor_per_second_at_250_C": 12.6}, "other_reactions": [{"equation": "Mo(CO)₆ → MoC₆O₆(NH₂)*, with what it took from the face in brackets", "doubts": ["Some of these results are doubtful; see the notes after them."], "r²SCAN+rVV10": {"reaction_energy_eV": -0.6}, "notes_on_the_results": {"doubts": ["Its reaction energy is that of a lower form of the product, to which no way was calculated."]}}]}}, "inhibitor_on_the_clean_surfaces": {"Mo(110)": {"cell": "1.12 nm², 64 atoms before the gas, 3×3 k-points and 510 eV", "whole_molecule": {"held_by": "1 bond between its N and the face's Mo and 9 bonds between its C and the face's Mo", "shortest_distances_Å": {"its N to the face's Mo": 2.08, "its C to the face's Mo": 2.2}, "its_most_stretched_bond": "C–N, by 6%", "bader_charge_of_the_bound_molecule_e": -1.15, "binding_energy_eV": {"r²SCAN+rVV10": -3.17, "rev-vdW-DF2": -2.86, "optB88-vdW": -2.65, "spread": "0.52 eV (16%)"}, "vibrations": "calculated", "desorption": {"log10_prefactor_per_second_at_250_C": 18.3, "log10_rate_constant_per_second": {"r²SCAN+rVV10": [-19.7, -12.4, -7.5], "rev-vdW-DF2": [-16.0, -9.4, -5.0], "optB88-vdW": [-13.6, -7.4, -3.3], "spread": [6.1, 5.0, 4.2]}}}, "fastest_reaction_by_r²SCAN+rVV10_at_250_C": {"equation": "pyridine → C₅H₄N* + H*, by C–H scission", "doubts": ["Some of these results are doubtful; see the notes after them."], "sort": "scission of one of its C–H bonds", "lengths_at_its_top_Å": {"C–H, parting": 1.66}, "bader_charge_of_the_gas's_atoms_at_its_end_e": -1.78, "reaction_energy_eV": {"r²SCAN+rVV10": -3.29, "rev-vdW-DF2": -2.95, "optB88-vdW": -2.74, "spread": "0.55 eV (17%)"}, "vibrations": "calculated", "log10_prefactor_per_second_at_250_C": 13.4, "notes_on_the_results": {"doubts": ["By r²SCAN+rVV10 at 250 °C its H could return within a second, so its rate holds only if that H is carried off."]}}}, "Si₃N₄": {"whole_molecule": {"held_by": "1 bond between its N and the face's Si", "shortest_distances_Å": {"its N to the face's Si": 2.22}, "bader_charge_of_the_bound_molecule_e": 0.0, "binding_energy_eV": {"r²SCAN+rVV10": -0.68, "rev-vdW-DF2": -0.63, "optB88-vdW": -0.75, "HSE06-D3(BJ)": -0.72, "ωB97M-V": -0.72, "spread": "0.12 eV (18%)"}, "vibrations": "calculated", "desorption": {"log10_prefactor_per_second_at_250_C": 17.0, "log10_rate_constant_per_second": {"r²SCAN+rVV10": [10.3, 11.6, 12.4], "rev-vdW-DF2": [10.9, 12.1, 12.9], "optB88-vdW": [9.5, 10.9, 11.9], "HSE06-D3(BJ)": [9.8, 11.2, 12.1], "ωB97M-V": [9.8, 11.2, 12.1], "spread": [1.4, 1.2, 1.0]}}}, "reactions": "None was found, of the sorts that are searched."}}, "inhibitor_layers": {"Mo(110)": {"form": "a layer of C₅H₄N from pyridine, held by N–Mo and C–Mo bonds (pyridine → C₅H₄N* + ½ H₂)", "molecules_in_the_cell": 7, "molecules_per_nm2": 4.6, "height_Å": 5.1, "bonds_to_the_face": {"C–Mo": {"for_each_molecule": 2.7, "mean_Å": 2.32}, "N–Mo": {"for_each_molecule": 2.3, "mean_Å": 2.28}}, "share_of_the_face_hidden_from_above": 0.93, "widest_opening_from_above_Å": 1.1, "widest_opening_with_one_missing_Å": 1.5, "energy_of_adding_the_first_eV": {"r²SCAN+rVV10": -2.46, "rev-vdW-DF2": -2.28, "optB88-vdW": -2.1, "spread": "0.36 eV (15%)"}, "loss_by_H₂": {"equation": "C₅H₄N* + H₂ → pyridine + H*", "doubts": ["Some of these results are doubtful; see the notes after them."], "reaction_energy_with_the_by_product_in_the_gas_eV": {"r²SCAN+rVV10": 0.96, "rev-vdW-DF2": 0.82, "optB88-vdW": 0.85, "spread": "0.14 eV (15%)"}, "vibrations": "calculated", "log10_rate_per_molecule_per_second": {"r²SCAN+rVV10": [-11.6, -5.9, -2.1], "rev-vdW-DF2": [-7.7, -2.7, 0.4], "optB88-vdW": [-7.2, -2.4]}, "notes_on_the_results": {"doubts": ["Its path passes through a minimum at -1.45 eV in r²SCAN+rVV10, and its rate includes the wait there, with another state's vibrations standing in for that minimum's.", "Its saddle is DFT's version of a proposed path's top, and wasn't joined to the reactants and the product, so a higher one may lie on the way.", "The saddle relaxes back to a split H₂, whose energy is known only in r²SCAN+rVV10. The other methods' rates shift that by their median difference in 35 like losses on this face.", "The layer is crowded, in that its weakest molecule gains 1.4 eV less than a lone one in r²SCAN+rVV10. Any one molecule's loss can relieve that, so a fast loss may only thin the layer."]}}}, "Si₃N₄": {"no_layer": "No layer was built, since by r²SCAN+rVV10 the whole molecule leaves within a second even at 100 °C, and no reaction that was found would leave a lasting product within an hour at 1 kPa and up to 400 °C."}}, "precursor_on_a_full_layer": {"Mo(110)": {"cell": "1.54 nm², with 158 atoms in the slab and its layer, 2×2 k-points and a cutoff of 540 eV", "not_searched": ["The products of scission of its Mo–CO bond didn't keep their bonds as DFT relaxed them."], "whole_molecule": {"held_by": "no bond or hydrogen bond, going by distances", "shortest_distances_Å": {"its O to an inhibitor's H": 2.3}, "height_of_its_Mo_above_the_undisturbed_layer's_highest_heavy_atom_Å": 3.1, "bader_charge_of_the_bound_molecule_e": -0.11, "binding_energy_eV": {"r²SCAN+rVV10": -0.44, "rev-vdW-DF2": -0.35, "optB88-vdW": -0.57, "spread": "0.22 eV (50%)"}, "vibrations": "estimated", "desorption": {"log10_rate_constant_per_second": {"r²SCAN+rVV10": [12.5, "at once", "at once"], "rev-vdW-DF2": ["at once", "at once", "at once"], "optB88-vdW": [11.0, 12.0, 12.7]}}}}}, "precursor_on_a_layer_with_one_molecule_missing": {"Mo(110)": {"cell": "1.54 nm², with 148 atoms in the slab and its layer, 2×2 k-points and a cutoff of 540 eV", "not_searched": ["No further reaction was searched, since in the learned potential the precursor reacts freely with the face itself."], "whole_molecule": {"held_by": "no bond or hydrogen bond, going by distances", "shortest_distances_Å": {"its O to an inhibitor's H": 2.36}, "height_of_its_Mo_above_the_undisturbed_layer's_highest_heavy_atom_Å": 2.8, "bader_charge_of_the_bound_molecule_e": -0.09, "binding_energy_eV": {"r²SCAN+rVV10": -0.51, "rev-vdW-DF2": -0.35, "optB88-vdW": -0.58, "spread": "0.23 eV (45%)"}, "vibrations": "estimated", "desorption": {"log10_prefactor_per_second_at_250_C": 16.4, "log10_rate_constant_per_second": {"r²SCAN+rVV10": [11.6, 12.6, "at once"], "rev-vdW-DF2": ["at once", "at once", "at once"], "optB88-vdW": [10.9, 12.0, 12.7]}}}, "notes_on_the_results": {"doubts": ["The whole precursor binds more strongly once it has entered between the inhibitors, which is listed as a reaction."]}}}, "comparison": {"about": "These are calculated steps on ideal slabs, and no forecast of whether or where a film grows, even where the methods agree. A rule that we built on such steps called 22 of 50 published cases of selective deposition rightly (44%), where always saying “no selectivity” gets 25. What follows comes from the same states as the rates above. The precursor's uptake is how often an empty site gains it for at least a second. Where the bound molecule stays that long, every collision is assumed to count, less any that a calculated saddle before that state turns back. Otherwise it's the collisions times the chance of its likeliest reaction that leaves its central atom there. It has a range where a product can fall back or carry that atom off, or where the whole molecule, if it ignored its neighbours, would fill most sites but leaves within a second, as the further step that uses that state up takes a second or no time. Where r²SCAN+rVV10 has a by-product leave within that second, its calculated exit is the further step, and gives no range. By our own criterion the inhibitor stays where a lone molecule takes the layer's form within 100 s at 100 Pa, and then can't return to the gas within a second. A form that loses an H to a metal, or an acidic one to a bare metallic nitride's N or a metal's adsorbed O (whose hop to the metal is assumed), stays instead unless it's over 0.2 eV uphill in free energy, with that H adsorbed or gone as H₂ at 0.1 Pa, and always where we lack the H's energy. The layer is then taken to be complete, unless heat removes one of its molecules, or takes one over the top of a scission on a metal (other than a β hydrogen's), within a second, which may only thin it, and the precursor then has no rate. Nor has it where a form that wouldn't last crosses such a top, or loses one of two fragments other than H, sooner than it returns to the gas. Otherwise, where no form stays the surface is taken to be clean, though a few molecules may still break there, and where only another form does, whose layer wasn't calculated, the precursor has no rate. A layer is full by our own cut-off on what a further molecule gains, and a missing molecule's site is as it was before the inhibitor came. Further bonds, cross-links and reactions of a molecule's leftover ligands are left out, and only a few sorts of loss were searched. A form that has given off a by-product is assumed not to return, though on a hydroxylated oxide it might, by taking a neighbouring OH's proton.", "the_inhibitor's_fate": {"Mo(110)": {"note": "These leave out its decomposition, which has no calculated rate.", "r²SCAN+rVV10": ["stays unless it decomposes", "stays unless it decomposes", "stays unless it decomposes"], "rev-vdW-DF2": ["stays unless it decomposes", "stays unless it decomposes", "stays unless it decomposes"], "optB88-vdW": ["stays unless it decomposes", "stays unless it decomposes", "stays unless it decomposes"]}, "Si₃N₄": {"r²SCAN+rVV10": ["doesn't stay", "doesn't stay", "doesn't stay"], "rev-vdW-DF2": ["doesn't stay", "doesn't stay", "doesn't stay"], "optB88-vdW": ["doesn't stay", "doesn't stay", "doesn't stay"], "HSE06-D3(BJ)": ["doesn't stay", "doesn't stay", "doesn't stay"], "ωB97M-V": ["doesn't stay", "doesn't stay", "doesn't stay"]}}, "log10_of_the_precursor's_uptake_on_Mo(110)_over_that_on_Si₃N₄": {"without the inhibitor": {"r²SCAN+rVV10": [11.8, 10.3, 9.3], "rev-vdW-DF2": [13.2, 11.5, 10.3], "optB88-vdW": [10.4, 9.2, 8.4], "spread": [2.8, 2.3, 1.9]}}, "at_250_C": {"the inhibitor": "By r²SCAN+rVV10, on Mo(110) the inhibitor stays unless it decomposes, and on Si₃N₄ it doesn't stay. On Mo(110) no rate is given for the layer's loss by heat. The film's own surface is like Mo(110), so in this model further doses of the inhibitor would fare on the film as they do there.", "without the inhibitor": "By r²SCAN+rVV10, on Mo(110) the precursor binds by 5.4 eV and stays, and is assumed to be taken up at every collision, which is an upper limit, as any barrier on its way in is left out. On Mo(110) its bound state already has a bond far longer than in the gas, and so is partly reacted. On Si₃N₄ the precursor is taken up by reacting (Mo(CO)₆ → Mo(CO)₅* + CO), at about 10^-6 s⁻¹. Its calculated uptake is at least tenfold faster on Mo(110) by all 3 methods."}}}